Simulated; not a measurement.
{"formula": "NiS", "space_group": "R3m", "property": "phonon-limited electrical resistivity", "method": {"name": "An attempt at harmonic phonons and their coupling to each spin's electrons by linear response in PBEsol, without spin–orbit coupling", "program": "dft", "known_error": "It leaves out magnons and disorder of the spins, and in our tests it gave 0.24 to 0.79 times the measured resistivities of seven magnets that are ordered at 300 K, and Fe's current a polarisation of 21%, against 77% measured in a film (arXiv:2412.20531)."}, "notes": ["It's in PBEsol since we don't run r²SCAN's linear response on magnets.", "The remaining notes are on the crystal's structure and ground state.", "A real form can lie above another if it is made at high pressure or temperature. DFT can also misrank two forms, as r²SCAN puts rutile above anatase, and hcp Co above bcc.", "Without a U, r²SCAN can turn an insulating sulfide or selenide with moments into a metal, as r²SCAN did GaV₄S₈ in our tests, though most such metals had no gap in HSE06 either."], "caution": "The crystal's structure or ground state is in some doubt; see the notes after the results.", "structure": {"cell": {"a": 9.562, "c": 3.153}, "sites": [["Ni", "9b", 0.0874, 0.9126, 0], ["S", "9b", 0.2213, 0.7787, 0.1419]], "relaxed_in": "r²SCAN", "starting_structure": "a measured one from the Crystallography Open Database"}, "values": {"resistivity_300K_microohm_cm": null}, "ground_state": {"method": "r²SCAN", "program": "dft", "energy_above_hull_meV_per_atom": 32, "magnetic_order": "antiferromagnetic"}, "notes_on_the_results": {"notes": ["No value is given. PBEsol loses its moments, so the response would be of another state than the ground state's. Either state may be the real one.", "The remaining notes are on the crystal's structure and ground state.", "The crystal lies 32 meV per atom above another structure of this formula, a measured one (COD 9009240) in space group P6_3/mmc.", "DFT often gives a metal weak moments that the real one lacks, so this one's may not be real."]}, "run_times": {"this_property": ["PBEsol single point, 2 runs (12 atoms): 7 s (4×4×4 k-mesh, spin-polarised) and 17 s (9×9×9 k-mesh) on 4 vCPUs (AMD EPYC).", "PBEsol single point (12 atoms, 9×9×9 k-mesh, spin-polarised): 13 s on 16 vCPUs (Intel Xeon).", "PBEsol relaxation (12 atoms, 224 k-points, 6 steps): 29 s on 4 vCPUs (Intel Xeon).", "Together these used 7.0 vCPU-minutes."]}}